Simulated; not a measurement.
{"formula": "Ca4CdSe5", "space_group": "R-3m", "property": "orbital make-up of the electronic states", "method": {"name": "r²SCAN+rVV10, with Löwdin's projections of the states", "program": "our DFT code", "known_error": "In our tests on 61 crystals, our DFT code and VASP agreed within 0.05 eV on a centre and 1 point on a share nine times in ten, but another choice of orbitals often changes a share by 10 to 60% of itself, and typically moves a centre by 0.1 eV, or by 0.3 for an early metal's d and 0.7 for a metal's p."}, "notes": ["Our DFT code projects the states on free atoms' orbitals, made orthogonal by Löwdin's method, and our own script averages over energy, so counts and shares are approximate.", "A shell's centre is the mean energy of the middle 80% of its filled states, over all its element's atoms, and its marks are the means around their 10% and 90% points. Its count includes its share of the bonds, so a formally empty shell has one too.", "In our tests against measurement (in arXiv:1505.05245 and arXiv:2007.11150), r²SCAN put the d states of Zn and Cd 1.6 to 3.2 eV too high.", "Energies are from the valence-band top, and states are counted down to −17 eV. A shell may have gaps between its marks, so its centre is a mean and needn't be a level. Weight in a distant band can pull a mark far out, and the centre too.", "The shares of the highest filled and the lowest empty state are means over any states that are degenerate with them. Those within 0.3 eV can differ, since a flatter band nearby can outweigh that state.", "The rest of the states lies in shells that aren't named, such as most elements' outer s, or in no orbital, as between the atoms. Most metals' empty p shells aren't projected on, so their neighbours' counts and shares take in part of that weight.", "The empty d shell of Ca is projected on for the shares, and not for the counts.", "The d shell of Ca is wide enough to take in part of the neighbours' states, so its weight in the filled states can be too high.", "These states are calculated without spin–orbit coupling, which would split Se 4p.", "The remaining notes are on the crystal's structure and ground state.", "The gap in r²SCAN+rVV10 is typically 20 to 30% too narrow, by our tests."], "structure": {"cell": {"a": 4.152, "c": 50.491}, "sites": [["Ca", "6c", 0, 0, 0.2006], ["Ca", "6c", 0, 0, 0.3982], ["Cd", "3a", 0, 0, 0], ["Se", "3b", 0, 0, 0.5], ["Se", "6c", 0, 0, 0.0988], ["Se", "6c", 0, 0, 0.3024]], "relaxed_in": "r²SCAN+rVV10", "starting_structure": "a calculated one from the Alexandria database"}, "values": {"filled_shells": {"Cd 4d": {"electrons_per_atom": 10.0, "centre_eV": -7.76, "lower_mark_eV": -7.9, "upper_mark_eV": -7.6}, "Se 4p": {"electrons_per_atom": 5.4, "centre_eV": -1.62, "lower_mark_eV": -3.0, "upper_mark_eV": -0.5}}, "shares_within_0.3_eV_of_the_valence_band_top_percent": {"Se 4p": 93, "Ca 3d": 4, "Cd 4d": 1, "the rest": 2}, "shares_within_0.3_eV_of_the_conduction_band_bottom_percent": {"Ca 3d": 80, "Se 4p": 3, "the rest": 16}, "shares_of_the_highest_filled_state_percent": {"Se 4p": 97, "Cd 4d": 2, "the rest": 1}, "shares_of_the_lowest_empty_state_percent": {"Ca 3d": 83, "Se 4p": 1, "the rest": 16}}, "ground_state": {"method": "r²SCAN+rVV10", "program": "our DFT code", "energy_above_hull_meV_per_atom": 24, "magnetic_order": "none"}, "run_times": {"this_property": ["Our DFT code, r²SCAN+rVV10 single point with density of states, 2 runs (10 atoms, 7×7×7 k-mesh, 16×16×16 k-mesh for the density of states): 67 to 68 s each on 16 vCPUs (Intel Xeon).", "Of these, the runs added for the analysis of the shells (methods run: r²SCAN+rVV10) used 18 vCPU-minutes.", "Of these, the runs added for the analysis of the band edges (methods run: r²SCAN+rVV10) used 18 vCPU-minutes.", "A calculation may also rest on runs that weren't added for it."]}}